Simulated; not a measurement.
{"formula": "NaVSi2O6", "space_group": "C2/c", "property": "the thermal expansion, the Grüneisen parameter, and the volume and bulk modulus when warm", "method": {"name": "quasi-harmonic phonons, starting from the crystal as relaxed in r²SCAN+U (U = 1 eV on V)", "program": "The DFT code; the learned potential PET-OMat", "settings": {"functional": "r2SCAN+U", "axes": false}, "run_in": "r²SCAN+U", "by_quantity": ["bulk modulus: r²SCAN+U, Reuss's bound at 300 K", "Grüneisen parameter: r²SCAN+U, quasi-harmonic to first order, at 300 K", "heat capacity: r²SCAN+U, quasi-harmonic to first order, at constant pressure, with the electrons' part, if any, at 300 K", "linear thermal expansion: r²SCAN+U, quasi-harmonic to first order, at 300 K; a mean over directions", "mean linear thermal expansion: r²SCAN+U, quasi-harmonic to first order; a mean over directions"], "in_general": "Phonons at a few wavevectors are calculated with the crystal pulled and pushed, after relaxing it in the chosen functional. Grüneisen's relation gives the expansion, at the volume of 0 K. Further anharmonicity and magnetic disorder are left out. For 50 simple crystals at 300 K, PBEsol and r²SCAN were typically 5–10% off measurement, and one time in ten a quarter off (Adachi, 2009; Corruccini and Gniewek, 1961; others). The DFT code gives the forces and stresses. Our own scripts take the compliance and the phonons by finite differences, and sum over the modes. Learned potentials, on structures that they relaxed, usually guide the choice of wavevectors and swelling.", "caveats": ["Learned potentials only chose its wavevectors and screened its stability.", "This first-order formula was chosen here over the full quasi-harmonic one because it matched measured expansions better, and this crystal may have been among those compared."]}, "structure": {"cell": {"a": 9.657, "b": 8.72, "c": 5.303, "beta": 106.69}, "sites": [["Na", "4e", 0, 0.199, 0.25], ["V", "4e", 0, 0.5935, 0.25], ["Si", "8f", 0.2078, 0.091, 0.7581], ["O", "8f", 0.1165, 0.4189, 0.1479], ["O", "8f", 0.1372, 0.2573, 0.6904], ["O", "8f", 0.1475, 0.01, 0.9852]], "relaxed_in": "r²SCAN+U (U = 1 eV on V)", "starting_structure": "a measured one from the Crystallography Open Database"}, "values": {"mean_linear_thermal_expansion_at_300_K_by_r²SCAN+U_in_10⁻⁶/K": 6.0, "mean_linear_thermal_expansion_from_300_to_1000_K_by_r²SCAN+U_in_10⁻⁶/K": 7.6, "mean_Grüneisen_parameter_at_300_K_by_r²SCAN+U": 0.86, "thermal_pressure_coefficient_at_300_K_by_r²SCAN+U_in_MPa/K": 2.19, "Reuss_bulk_modulus_at_300_K_by_r²SCAN+U_in_GPa": "121.0 (and 123.6 at 0 K without vibrations)", "heat_capacity_at_constant_pressure_at_300_K_by_r²SCAN+U_in_J/(K·mol_of_atoms)": 16.7, "volume_at_300_K_with_vibrations_by_r²SCAN+U_in_Å³_per_atom": "10.81 (and 10.69 without them)", "mean_linear_thermal_expansion_at_300_K_in_the_full_quasi-harmonic_approximation_by_r²SCAN+U_in_10⁻⁶/K": 6.1, "share_of_the_positive_part_of_the_expansion_at_300_K_that_modes_with_a_negative_Grüneisen_parameter_cancel_by_r²SCAN+U_in_%": 0}, "notes_on_the_results": {"notes": ["Thermal expansion, quasi-harmonic to first order, in the DFT code with r²SCAN+U. The phonons are frozen waves at one special wavevector, in a supercell of 40 atoms, with the crystal pulled and pushed by up to 0.8%. The wavevectors were chosen by the learned potential PET-OMat, which gives 6.4 × 10⁻⁶/K for the mean coefficient, on a structure that the potential relaxed and DFT didn't. In our tests such a set typically missed a denser one's mean coefficient by 1%, and one time in ten by 4%.", "At 300 K the mean linear coefficient is 6.0 × 10⁻⁶/K. The mean coefficient is 2.1 at 100 K, 4.7 at 200 K, 6.8 at 400 K, 7.3 at 500 K, 7.8 at 700 K, 8.2 at 1000 K and 8.3 at 1300 K, and averages 7.6 from 300 to 1000 K. The modes and the stiffness are kept as at 0 K, so a real crystal's coefficient usually rises further when hot.", "At 300 K the coefficient is the mean Grüneisen parameter, 0.86, times the heat capacity, 2.55 J/(K cm³), over three times the bulk modulus, 121.7 GPa by Reuss's bound, all at the volume that zero-point motion gives at 0 K. The first two multiply to the thermal pressure coefficient, by which the pressure rises at fixed volume: 2.19 MPa/K. The full quasi-harmonic approximation, which lets the crystal soften as it swells and here, as a simplification, takes each frequency as a straight line in the strain, gives 6.1 × 10⁻⁶/K, and in insulators tends to overshoot.", "The lowest third of the modes, at 198 cm⁻¹ on average and with 44% of their kinetic energy on O, have a Grüneisen parameter of 1.00, and add 3.2 × 10⁻⁶/K to the mean coefficient. For the middle third (395 cm⁻¹, 71% on O) those are 0.77 and 2.0, and for the highest (838 cm⁻¹, 65% on O) 0.65 and 0.7. In our test, a finer set of wavevectors typically moved such a parameter by under 0.1, but by up to 0.4, and a frequency by up to 6%. Modes with a negative Grüneisen parameter cancel under 1% of what the rest adds.", "Zero-point motion changes the static crystal's volume by +0.81%, and warming to 300 K by a further +0.29%, which makes 10.81 Å³ per atom. That takes the bulk modulus from the static crystal's 123.6 GPa to 121.0. The heat capacity at 300 K is 16.6 J/(K·mol of atoms) at constant volume, and 16.7 at constant pressure.", "The calculated modes' frequencies follow, in cm⁻¹ at the volume of 0 K, with each one's Grüneisen parameter under an even pressure in brackets. At the zone-boundary point q = (1, 0, 0): 77 (0.96), 115 (−0.06), 129 (0.88), 138 (0.49), 140 (1.31), 145 (0.87), 159 (0.76), 171 (0.51), 196 (0.73), 211 (1.46), 214 (0.43), 221 (1.37), 224 (1.64), 229 (1.44), 241 (1.81), 241 (1.12), 261 (1.04), 275 (1.11), 278 (1.68), 296 (0.61), 301 (1.04), 306 (0.97), 318 (0.65), 320 (0.61), 325 (0.88), 338 (0.91), 359 (1.04), 372 (0.89), 378 (0.88), 378 (0.95), 388 (0.62), 394 (0.20), 415 (1.04), 424 (1.05), 448 (0.38), 454 (0.59), 470 (0.67), 493 (0.71), 498 (0.76), 514 (0.47), 524 (0.46), 524 (0.48), 542 (0.75), 599 (0.75), 665 (0.72), 679 (0.69), 742 (0.51), 744 (0.39), 860 (0.91), 870 (0.96), 908 (0.85), 955 (0.61), 957 (0.60), 964 (0.80), 989 (0.75), 994 (0.73), 1013 (0.71), 1034 (0.55), 1056 (0.57), 1138 (0.60). Here q is in the reciprocal axes of the conventional cell.", "In DFT the crystal is stable at the wavevectors that were calculated, near the volume that zero-point motion gives it, and hasn't been tested elsewhere. It is stable throughout the zone in the learned potential PET-OMat, on a structure that the potential relaxed and DFT didn't. Left out are defects, melting and other changes of phase, and any anharmonicity beyond the modes' shift with strain. The spins keep their order at 0 K, so what its loss does to the volume, which makes Invar and other magnets shrink, is left out too."], "on_the_method": {"caveats": ["The wavevectors were chosen by the learned potential PET-OMat, which gives 6.4 × 10⁻⁶/K for the mean coefficient, on a structure that the potential relaxed and DFT didn't. In our tests such a set typically missed a denser one's mean coefficient by 1%, and one time in ten by 4%.", "For the middle third (395 cm⁻¹, 71% on O) those are 0.77 and 2.0, and for the highest (838 cm⁻¹, 65% on O) 0.65 and 0.7. In our test, a finer set of wavevectors typically moved such a parameter by under 0.1, but by up to 0.4, and a frequency by up to 6%."]}}, "run_times": {"this_calculation": ["The learned potential PET-OMat, relaxation, and quasi-harmonic phonons in supercells (20-atom unit cell): 1.7 min on 4 vCPUs (AMD EPYC).", "r²SCAN+U single point, 72 runs (spin-polarised): from 14 s (20 atoms, 120 k-points) to 2.6 min (40 atoms, 60 k-points) on 16 vCPUs, summing to 58 min.", "Together these used 16 vCPU-hours."]}}